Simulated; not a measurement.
{"formula": "AgHfO(PO4)", "space_group": "C2/c", "property": "lattice thermal conductivity", "of": {"temperature_K": 300}, "method": {"name": "the phonons' Boltzmann equation with three-phonon, four-phonon and isotope scattering, and wave-like tunnelling between branches, on forces from r²SCAN", "program": "The DFT code, and phono3py 4.13, with our own scripts for the force constants, the four-phonon rates and the isotopes' scattering", "known_error": "In our test of r²SCAN near 300 K on 7 crystals with such strongly damped phonons, it was typically a factor of 1.4 from the measured value, and mostly too low. Our first tests had four-phonon rates from the quartic constants alone. With this record's method, on r²SCAN's or r²SCAN+rVV10's forces from the DFT code, 68 crystals' conductivities near 300 K lay a median of 12% above their measured values, and missed them by a factor of 1.3 on average. Most of those have no molecular ion."}, "notes": ["The crystal is taken as perfectly ordered, and any mixing of its elements on one kind of site, as in a solid solution, would usually lower the conductivity, and greatly if their masses differ widely.", "The conductivity is a mean over directions, for the perfect lattice as it is at 0 K, whether or not that survives to this temperature.", "The force constants were fitted to the forces in 86 randomly displaced supercells, with Born charges found by perturbation theory with r²SCAN.", "The strongest bonds set the cubic forces' share, which says little of a loosely held atom.", "The carriers' medians are weighted by the heat that each mode carries, and that of the free path needn't be the product of the other two. These medians follow whichever modes still carry the heat, so more scattering can raise them.", "Branches are counted from the lowest at each wavevector.", "The phonons' mesh has 490 wavevectors, and a listed mode's share of the heat is that of all its equivalent wavevectors together. The modes nearest Γ also stand for the longer waves that the mesh misses, so their shares, and those of the lowest frequencies, depend on the mesh. The four-phonon rates are sampled at random, so the lifetime and share of a mode that is scattered mostly that way can be far off.", "Tunnelling between branches is in the conductivity, and is left out of the shares of the heat and of the medians.", "Wavevectors q are in the reciprocal axes of the conventional cell. After ≡ comes the shortest equivalent one.", "The values leave out spin–orbit coupling.", "The remaining notes are on the crystal's structure and ground state.", "r²SCAN puts Cu's and Ag's filled d levels too high, so such a compound's gap is typically 0.8 to 1.5 eV too narrow, and can close."], "caution": "Some of these results are doubtful; see the notes after them.", "values": {"conductivity_W_per_m_K": 1.6, "conductivity_by_axis_W_per_m_K": {"a": 1.4, "b": 1.3, "c": 2.1}, "principal_conductivities_W_per_m_K": [1.3, 1.3, 2.1], "isotopically_pure_conductivity_W_per_m_K": 1.6, "conductivity_in_100_nm_grains_W_per_m_K": 1.5, "conductivity_by_axis_within_one_100_nm_grain_W_per_m_K": {"a": 1.3, "b": 1.2, "c": 2.0}, "frequency_below_which_heat_is_carried_in_100_nm_grains_cm-1": {"50%": 127, "90%": 634}, "percent_of_heat_by_the_lowest_three_branches_in_100_nm_grains": 12, "lattice_thermal_diffusivity_mm2_per_s": 0.7, "isochoric_heat_capacity_MJ_per_m3_K": 2.26, "heat_carriers": {"median_free_path_nm": 2.3, "median_speed_km_per_s": 2.0, "median_lifetime_ps": 0.99, "percent_of_heat_capacity_that_carries_half_the_heat": 6.5}, "frequency_below_which_heat_is_carried_cm-1": {"50%": 118, "90%": 628}, "percent_of_heat_by_frequency_cm-1": {"0 to 100": 44, "100 to 200": 18, "200 to 300": 9, "300 to 400": 2, "400 to 500": 4, "500 to 600": 7, "600 to 700": 12, "over 700": 3}, "percent_of_heat_by_branch": {"1": 5, "2": 6, "3": 3, "4": 2, "5": 7, "6": 10, "7 to 48": 67}, "modes_that_carry_the_most_heat": [{"branch": 2, "at": "q = (0, 0, 1/7)", "equivalent_wavevectors": 2, "frequency_cm-1": 24, "speed_km_per_s": 3.9, "lifetime_ps": 12, "percent_of_heat": 2.1}, {"branch": 6, "at": "q = (0, 1/5, 0)", "equivalent_wavevectors": 2, "frequency_cm-1": 50, "speed_km_per_s": 6.3, "lifetime_ps": 3.1, "percent_of_heat": 1.8}, {"branch": 2, "at": "q = (1/7, 0, 0)", "equivalent_wavevectors": 2, "frequency_cm-1": 19, "speed_km_per_s": 2.6, "lifetime_ps": 17, "percent_of_heat": 1.4}, {"branch": 1, "at": "q = (1/7, 0, −1/7)", "equivalent_wavevectors": 2, "frequency_cm-1": 15, "speed_km_per_s": 2.2, "lifetime_ps": 19, "percent_of_heat": 1.2}, {"branch": 1, "at": "q = (0, 0, 1/7)", "equivalent_wavevectors": 2, "frequency_cm-1": 10, "speed_km_per_s": 2.2, "lifetime_ps": 15, "percent_of_heat": 0.9}, {"branch": 2, "at": "q = (0, 1/5, 0)", "equivalent_wavevectors": 2, "frequency_cm-1": 19, "speed_km_per_s": 2.1, "lifetime_ps": 12, "percent_of_heat": 0.8}, {"branch": 1, "at": "q = (1/7, 1/5, −1/7)", "equivalent_wavevectors": 4, "frequency_cm-1": 25, "speed_km_per_s": 2.4, "lifetime_ps": 4.5, "percent_of_heat": 0.6}, {"branch": 2, "at": "q = (1/7, 1/5, 0)", "equivalent_wavevectors": 4, "frequency_cm-1": 34, "speed_km_per_s": 2.9, "lifetime_ps": 3.1, "percent_of_heat": 0.6}], "heat_capacity_weighted_anharmonic_linewidth_percent_of_frequency": 4.9, "cubic_forces_at_classical_thermal_displacements_percent_of_harmonic": 15, "four_phonon_percent_of_heat_carrying_phonons_scattering": 19, "tunnelling_percent_of_conductivity": 24}, "structure": {"cell": {"a": 7.111, "b": 8.708, "c": 7.606, "beta": 117.04}, "sites": [["Ag", "4e", 0, 0.3264, 0.25], ["Hf", "4a", 0, 0, 0], ["P", "4e", 0, 0.6758, 0.25], ["O", "4e", 0, 0.0743, 0.25], ["O", "8f", 0.0737, 0.2227, 0.6275], ["O", "8f", 0.1805, 0.431, 0.887]], "relaxed_in": "r²SCAN", "starting_structure": "a calculated one from the Alexandria database"}, "ground_state": {"method": "r²SCAN", "program": "dft", "energy_above_hull_meV_per_atom": 41, "magnetic_order": "none"}, "notes_on_the_results": {"notes": ["The isotopes' scattering is by Tamura's formula, with each atom's density of modes from our own sum over 20,833 wavevectors, in place of phono3py's widths.", "The four-phonon rates are our own sum of the golden rule. Beside the quartic constants, their amplitude has the cubic ones in second order, which cancel much of the quartic term where stiff bonds swing.", "Resonances, which the three-phonon rates already count, are subtracted from the four-phonon ones, and a rate that then falls below zero is set to zero.", "The direction of the lowest principal value lies along b.", "The conductivity would be 32% higher without four-phonon scattering, and 5% lower in the relaxation-time approximation.", "Our own correction for the longest sound waves, which phono3py's mesh samples poorly, gives 4% of the conductivity.", "The grains' walls are taken to scatter every phonon. The conductivity in grains includes 0.38 W/(m K) of tunnelling, which was calculated again with the walls' scattering added to the modes' widths. The values by axis within one grain include tunnelling.", "Tunnelling isn't calculated again for the mean values without four-phonon scattering and with one isotope of each element, but is held at 0.38 W/(m K).", "By the fitted force constants, the lowest optical mode at Γ is 37 cm⁻¹, moving the atoms mostly along c, with 97% of its kinetic energy on Ag; and the lowest mode of the waves that double the cell, at the zone-boundary point q = (1, 0, 0) ≡ (0, 1, 0), is 17 cm⁻¹, with 70% of its kinetic energy on Ag and 26% on Hf. Under 40 cm⁻¹ the fit can be off by tens of cm⁻¹, and can hide a weak instability. A mode can be low because its atoms are heavy, so these shares needn't show which atom is held most loosely.", "At 300 K its phonons are strongly damped. Heat then also shifts their frequencies, which is left out, and can change the value by a third or more.", "A separate calculation of its harmonic spectrum, by frozen waves, found no imaginary mode at its own wavevectors."]}, "run_times": {"this_property": ["Drawing of randomly displaced supercells: 2 s on 4 vCPUs (AMD EPYC).", "r²SCAN single point, 72 runs: from 8 s (48 atoms, 12 k-points) to 23 s (80 atoms, 6 k-points) on 16 vCPUs (AMD EPYC), summing to 18 min.", "r²SCAN single point, 18 runs: from 19 s (48 atoms, 6 k-points) to 70 s (64 atoms, 4 k-points) on 4 vCPUs (AMD EPYC), summing to 11 min.", "r²SCAN DFPT permittivity and Born charges with their ground state (16 atoms, 45 k-points, further k-points of its own for the field's response): 16 s on 16 vCPUs (AMD EPYC).", "phono3py and our own script, phonon Boltzmann transport with three-phonon scattering and randomly sampled four-phonon processes, after a fit of force constants to given forces (16 atoms, 490 three-phonon q-points): 13 min on 16 vCPUs (AMD EPYC).", "Together these used 9.2 vCPU-hours."]}}